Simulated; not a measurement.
{"material": "amorphous SiO₂/largely crystalline HfO₂ with an oxide layer of 75% Y and 25% Rb", "family": "dipole layers between amorphous silica and largely crystalline hafnia", "design": {"dopant": "Y", "codopant": "Rb", "share": 25}, "added_cations_1e14_per_cm2": {"Rb": 1.81, "Y": 5.44}, "method": "Learned potentials made this structure. NEP89 quenched the two films, and PET-MAD relaxed them, and then, with every mass set to 25 u, melted the middle of the stack at 5000 K, held it at 3200 K for 4.5 ps, cooled it to 1400 K in 9 ps and then to 100 K, and relaxed it. r²SCAN at 500 eV (PAW, Γ point, dipole correction) then relaxed it for up to 12 steps, towards 0.12 eV/Å. Atoms tagged 0 stayed where the potentials put them, and those tagged 2 moved as one body. The undoped stacks' and crystalline oxides' values were calculated beforehand in the DFT code, with the same PAW files. A threshold shift is the vacuum step of a blank, which is the same stack with a layer of HfO₂, less this stack's.", "check_against_measurements": "This method missed its check: for six elements, differences between mean shifts were 0.32 V off, where 0.25 was allowed and predicting no change gives 0.44. That supports a large change's direction, and not its size. The other quantities are unchecked. No measured shift was compared for Rb. Measured with Y alone, in other stacks: −0.14 V for 0.1 nm of its oxide, and −0.22 V for 0.7 nm (Zheng et al., IEEE Transactions on Electron Devices, 2022).", "limits": "There is no silicon channel, gate metal or fixed charge, and the layer was put at the interface by hand. The potentials have no explicit long-range electrostatics. PET-MAD's energies favour large dipoles more than r²SCAN's do, so it probably exaggerates differences between layers. The slab's free faces can set its gap. The melt's height is fixed by an assumed volume for each oxide, which the added thickness mostly repeats.", "note": "This is one small glass. Its step scatters from glass to glass by 0.6 to 1.2 V, depending on the layer, so only the mean of many is a prediction. A state's shares are as the DFT code divides it among the atoms, and another division would give other shares.", "zero_of_the_shifts": "The blank only adds HfO₂ to HfO₂, which should shift nothing, yet its vacuum step lies 0.26 ± 0.05 V from that of the stack with no layer, for an unknown cause. So the zero of these shifts is unsure by about that much, and those from the blank were mostly more negative than the measured ones.", "threshold_shift_of_all_cells_V": {"mean": -1.014, "standard_error": 0.09, "cells": 125, "mean_from_the_stack_with_no_layer": -0.749}, "r2SCAN": {"vacuum_step_hafnia_less_silica_eV": 0.075, "slab_gap_eV": 3.73, "highest_filled_state_shares": {"O": 0.96, "Si": 0.0, "Hf": 0.04, "Rb": 0.0, "Y": 0.0}, "lowest_empty_state_shares": {"O": 0.62, "Si": 0.08, "Hf": 0.06, "Rb": 0.06, "Y": 0.19}, "threshold_shift_V": -1.441, "largest_force_left_eV_per_angstrom": 2.16, "dopants": {"Rb": {"effective_coordination_number": 6.81, "oxygen_bond_angstrom": 3.072, "share_of_its_oxygens_on_Si": 0.75, "share_of_its_oxygens_on_Hf": 0.38}, "Y": {"effective_coordination_number": 4.92, "oxygen_bond_angstrom": 2.238, "share_of_its_oxygens_on_Si": 0.52, "share_of_its_oxygens_on_Hf": 0.64}}, "Si_O_Si_bridges": 40, "oxygens_on_one_Si": 17, "O_O_bonds": 0}, "structure_from_the_learned_potentials": {"cell_angstrom": [10.5, 10.5, 29.0], "elements": "O O O O O Si Si O Si Si Si Si O O O O O O Si O O O Si O Si Si O Si Si O O O O O O Si O O O O Si O O O O Si Si Si O O O Si Si Si O O O O O O O Si O O O Si O O Si Si O O Hf O O O Hf Hf O O O O Hf O O Hf O O Hf O Hf O O O Hf O O O O O Hf Hf O O O O O O O Hf O O O O O O O Hf Hf Hf Hf O O O O O Hf O O Hf Hf O O Hf Hf O O Hf Hf O Hf Hf O O Rb Y Y O O O Y Y O O Rb O Y O O Y O O", "tags": "000111011101001011000011101100111010001100010100101011000010011110001111122112112121112111222211122221122222211211121122211122222212112112111221111111111111111111", "positions_angstrom": [[0.65, 7.372, 8.512], [7.923, 1.244, 8.74], [8.606, 9.774, 5.728], [10.316, 2.843, 12.805], [3.144, 10.346, 10.766], [7.555, 7.118, 9.89], [7.054, 9.508, 6.17], [6.449, 8.097, 10.477], [8.22, 2.804, 9.116], [3.384, 7.612, 14.652], [3.577, 5.791, 7.102], [9.111, 9.05, 15.424], [9.646, 9.429, 8.035], [1.666, 3.479, 5.176], [9.058, 7.763, 10.065], [0.365, 2.667, 7.274], [5.474, 4.586, 15.594], [3.738, 3.637, 13.78], [6.63, 6.561, 6.906], [2.725, 1.775, 6.797], [2.504, 6.864, 6.503], [7.392, 6.573, 8.35], [4.126, 3.678, 12.205], [0.88, 1.221, 11.17], [6.363, 4.652, 10.68], [6.426, 0.661, 8.478], [5.456, 0.609, 9.763], [9.937, 1.982, 11.493], [10.016, 9.482, 6.467], [9.395, 3.806, 5.403], [9.511, 2.85, 10.121], [7.553, 5.746, 10.823], [5.324, 10.438, 12.226], [0.58, 0.2, 6.284], [5.656, 4.252, 12.099], [1.262, 1.297, 7.287], [8.175, 3.65, 7.716], [7.003, 2.709, 5.476], [6.938, 3.322, 9.99], [5.154, 5.312, 9.815], [0.353, 3.848, 6.127], [1.536, 0.612, 8.715], [5.041, 6.431, 7.194], [4.096, 2.212, 11.518], [3.737, 4.37, 6.357], [4.954, 5.943, 16.334], [5.783, 1.675, 5.786], [3.136, 2.977, 5.792], [8.782, 0.887, 11.798], [4.432, 2.27, 5.059], [8.1, 8.798, 14.219], [7.929, 3.869, 6.129], [3.554, 5.606, 10.024], [1.565, 0.121, 10.244], [6.676, 9.743, 7.743], [6.801, 7.912, 6.0], [5.627, 1.62, 7.42], [6.175, 0.134, 5.344], [3.553, 6.167, 15.441], [0.434, 5.36, 6.744], [0.163, 8.031, 6.05], [10.232, 8.491, 9.222], [0.707, 9.239, 10.296], [1.809, 7.784, 14.304], [3.196, 7.044, 10.594], [0.928, 6.899, 6.956], [2.892, 5.455, 8.534], [7.207, 5.324, 6.019], [4.534, 0.75, 11.078], [4.585, 3.273, 15.189], [3.115, 4.556, 11.252], [3.488, 3.056, 16.408], [6.874, 3.009, 18.915], [1.488, 0.201, 21.928], [10.232, 8.306, 23.939], [6.685, 6.687, 20.368], [6.77, 8.538, 17.499], [3.235, 1.617, 22.412], [2.044, 0.484, 15.302], [10.287, 1.411, 20.271], [6.737, 0.248, 23.883], [4.877, 3.577, 19.477], [10.233, 6.866, 22.415], [1.653, 6.837, 17.554], [6.687, 2.81, 17.004], [8.445, 5.722, 19.675], [4.984, 7.98, 22.125], [6.105, 10.078, 16.168], [1.375, 0.034, 19.702], [4.66, 1.019, 18.144], [4.985, 9.454, 23.514], [8.496, 5.452, 21.929], [3.234, 0.248, 23.885], [8.481, 7.978, 22.127], [3.286, 2.556, 18.652], [3.259, 1.397, 20.304], [8.274, 7.37, 18.201], [6.731, 8.306, 23.941], [4.984, 2.732, 22.122], [6.736, 5.497, 23.884], [4.985, 4.203, 23.512], [10.321, 7.51, 18.312], [0.248, 3.307, 16.23], [10.237, 5.497, 23.889], [3.235, 5.498, 23.886], [3.235, 8.308, 23.939], [8.496, 0.2, 21.929], [1.487, 5.45, 21.93], [10.237, 0.246, 23.886], [1.392, 9.148, 15.815], [10.102, 6.852, 20.226], [8.485, 2.729, 22.126], [1.542, 9.204, 17.913], [10.275, 10.074, 14.912], [4.904, 8.721, 18.329], [1.484, 7.979, 22.128], [10.089, 7.908, 16.103], [3.131, 7.84, 18.56], [3.233, 6.868, 22.414], [6.732, 6.868, 22.415], [1.485, 9.453, 23.514], [4.284, 5.974, 17.829], [8.613, 3.705, 19.668], [1.592, 1.405, 18.282], [4.989, 0.205, 21.928], [10.236, 3.056, 23.936], [8.485, 9.452, 23.514], [6.733, 3.058, 23.938], [1.487, 2.729, 22.125], [1.487, 4.202, 23.514], [8.564, 0.204, 19.818], [3.237, 3.057, 23.938], [10.071, 9.434, 19.438], [5.102, 5.564, 19.778], [6.734, 1.619, 22.413], [3.108, 9.397, 19.936], [8.482, 1.464, 18.19], [8.488, 4.202, 23.513], [4.957, 10.374, 19.78], [6.668, 1.433, 20.279], [7.393, 1.1, 16.393], [10.236, 1.616, 22.412], [4.986, 5.453, 21.928], [9.95, 5.405, 18.082], [8.266, 5.189, 15.779], [0.182, 1.786, 14.702], [4.099, 0.435, 16.088], [1.947, 4.01, 18.608], [3.491, 8.735, 15.878], [6.091, 7.054, 16.262], [7.423, 0.093, 13.164], [4.599, 8.352, 11.482], [6.749, 5.025, 18.598], [3.444, 6.718, 20.171], [0.567, 6.169, 11.912], [4.432, 7.734, 13.478], [1.759, 4.878, 16.702], [8.348, 1.388, 14.73], [8.427, 9.691, 16.769], [10.391, 3.041, 18.537], [6.923, 9.635, 19.28], [5.353, 1.874, 14.922]]}, "structure_after_r2SCAN": {"cell_angstrom": [10.5, 10.5, 29.0], "elements": "O O O O O Si Si O Si Si Si Si O O O O O O Si O O O Si O Si Si O Si Si O O O O O O Si O O O O Si O O O O Si Si Si O O O Si Si Si O O O O O O O Si O O O Si O O Si Si O O Hf O O O Hf Hf O O O O Hf O O Hf O O Hf O Hf O O O Hf O O O O O Hf Hf O O O O O O O Hf O O O O O O O Hf Hf Hf Hf O O O O O Hf O O Hf Hf O O Hf Hf O O Hf Hf O Hf Hf O O Rb Y Y O O O Y Y O O Rb O Y O O Y O O", "tags": "000111011101001011000011101100111010001100010100101011000010011110001111122112112121112111222211122221122222211211121122211122222212112112111221111111111111111111", "positions_angstrom": [[0.65, 7.372, 8.512], [7.923, 1.244, 8.74], [8.606, 9.774, 5.728], [9.908, 2.798, 12.722], [3.054, 10.31, 10.728], [7.508, 7.127, 9.915], [7.054, 9.508, 6.17], [6.504, 8.187, 10.572], [8.224, 2.803, 9.103], [2.004, 7.445, 14.35], [3.577, 5.791, 7.102], [7.43, 8.569, 14.803], [9.646, 9.429, 8.035], [1.666, 3.479, 5.176], [9.055, 7.704, 10.054], [0.365, 2.667, 7.274], [4.262, 4.374, 15.282], [3.149, 3.401, 13.384], [6.63, 6.561, 6.906], [2.725, 1.775, 6.797], [2.504, 6.864, 6.503], [7.392, 6.573, 8.35], [3.906, 3.606, 12.006], [0.922, 1.323, 11.137], [6.305, 4.596, 10.704], [6.426, 0.661, 8.478], [5.452, 0.531, 9.726], [9.916, 1.964, 11.353], [10.016, 9.482, 6.467], [9.395, 3.806, 5.403], [9.59, 2.896, 9.99], [7.457, 5.75, 10.862], [5.187, 10.436, 12.128], [0.58, 0.2, 6.284], [5.449, 4.259, 12.076], [1.262, 1.297, 7.287], [8.175, 3.65, 7.716], [7.003, 2.709, 5.476], [7.006, 3.282, 10.088], [5.188, 5.183, 9.687], [0.353, 3.848, 6.127], [1.536, 0.612, 8.715], [5.041, 6.431, 7.194], [4.118, 2.223, 11.192], [3.737, 4.37, 6.357], [3.541, 5.685, 15.872], [5.783, 1.675, 5.786], [3.136, 2.977, 5.792], [8.863, 0.771, 11.47], [4.432, 2.27, 5.059], [6.487, 8.245, 13.544], [7.929, 3.869, 6.129], [3.636, 5.644, 9.951], [1.514, 0.136, 10.245], [6.676, 9.743, 7.743], [6.801, 7.912, 6.0], [5.627, 1.62, 7.42], [6.175, 0.134, 5.344], [2.261, 5.883, 14.789], [0.434, 5.36, 6.744], [0.163, 8.031, 6.05], [10.215, 8.484, 9.227], [0.628, 9.274, 10.304], [0.463, 7.48, 13.826], [3.533, 7.143, 10.465], [0.928, 6.899, 6.956], [2.892, 5.455, 8.534], [7.207, 5.324, 6.019], [4.419, 0.698, 10.947], [3.578, 2.907, 14.964], [3.03, 4.59, 11.056], [2.163, 2.687, 15.825], [5.189, 2.757, 18.302], [-0.263, -0.017, 21.355], [8.482, 8.088, 23.365], [4.942, 6.429, 19.785], [5.147, 8.311, 17.118], [1.485, 1.4, 21.838], [0.352, 0.016, 14.953], [8.575, 1.236, 19.683], [4.986, 0.03, 23.31], [3.204, 3.304, 18.897], [8.483, 6.648, 21.842], [-0.005, 6.574, 16.847], [4.719, 2.353, 16.444], [6.715, 5.456, 19.144], [3.233, 7.763, 21.551], [4.43, 9.8, 15.878], [-0.372, -0.189, 19.133], [2.802, 0.553, 17.609], [3.234, 9.236, 22.94], [6.745, 5.234, 21.356], [1.484, 0.03, 23.311], [6.731, 7.76, 21.554], [1.656, 2.221, 18.104], [1.51, 1.15, 19.759], [6.66, 7.155, 17.705], [4.98, 8.089, 23.368], [3.234, 2.514, 21.548], [4.985, 5.279, 23.31], [3.234, 3.985, 22.939], [8.663, 7.204, 17.838], [-1.189, 3.2, 15.738], [8.487, 5.279, 23.315], [1.484, 5.281, 23.313], [1.485, 8.09, 23.366], [6.745, -0.017, 21.356], [-0.264, 5.233, 21.356], [8.486, 0.028, 23.313], [-0.299, 8.664, 15.332], [8.391, 6.615, 19.707], [6.734, 2.511, 21.553], [-0.265, 8.874, 17.414], [8.596, 9.557, 14.109], [3.322, 8.246, 18.035], [-0.267, 7.761, 21.555], [8.416, 7.49, 15.527], [1.452, 7.614, 17.962], [1.482, 6.65, 21.84], [4.982, 6.65, 21.842], [-0.266, 9.235, 22.941], [2.61, 5.641, 17.212], [6.917, 3.452, 19.09], [-0.127, 1.171, 17.697], [3.239, -0.013, 21.355], [8.486, 2.838, 23.363], [6.734, 9.234, 22.94], [4.982, 2.84, 23.364], [-0.263, 2.511, 21.551], [-0.264, 3.984, 22.94], [6.864, 0.084, 19.248], [1.486, 2.839, 23.365], [8.314, 9.259, 18.899], [3.364, 5.307, 19.216], [4.983, 1.401, 21.84], [1.367, 9.144, 19.336], [6.722, 1.265, 17.524], [6.738, 3.985, 22.94], [3.252, 10.038, 19.278], [4.953, 1.24, 19.694], [5.758, 0.795, 15.641], [8.486, 1.398, 21.839], [3.235, 5.236, 21.354], [8.243, 5.167, 17.624], [6.935, 5.096, 15.083], [-1.197, 1.525, 14.435], [2.495, 0.133, 15.498], [0.403, 3.772, 18.006], [1.824, 8.366, 15.742], [4.574, 6.874, 15.824], [7.363, -0.349, 12.468], [4.619, 8.285, 11.872], [5.054, 4.77, 17.992], [1.678, 6.424, 19.546], [0.15, 5.513, 11.595], [3.148, 8.067, 13.449], [0.476, 4.621, 16.099], [7.062, 1.157, 14.12], [6.797, 9.387, 16.055], [8.796, 2.945, 17.98], [5.255, 9.414, 18.846], [4.072, 1.394, 14.417]]}, "run_times": ["melt and quench of 2 cells with the learned potential PET-MAD, 64 runs (162 atoms): 2,376 to 4,956 s each on 4 vCPUs (AMD EPYC, Intel Xeon).", "r²SCAN relaxation, 126 runs (162 atoms): 130 to 880 s each on 16 vCPUs (AMD EPYC, Intel Xeon).", "HSE06 single point, 4 runs (162 atoms): 788 to 1,684 s each on 16 vCPUs (Intel Xeon)."]}